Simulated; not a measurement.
{"formula": "LiBaMnO3", "space_group": "Cmcm", "property": "electric field gradients and quadrupole couplings", "method": {"name": "r²SCAN+U (U = 1.7 eV on Mn)", "program": "dft", "known_error": "In our tests on 74 crystals, none a known magnet or with a U, 83 quadrupole couplings lay typically 10% from the measured ones, but small ones can be far off, and in four salts with nearly degenerate d orbitals Fe's Mössbauer splittings were mostly 1.6 to 3 times too large."}, "notes": ["The gradients are for atoms at rest. Vzz is the tensor's principal value of largest size. A coupling is the size of eQVzz/h, for the isotope's tabulated quadrupole moment Q (Stone, IAEA, INDC(NDS)-0833, 2021). A site's number counts its element's sites in the structure's order.", "The gradients are those of the magnetic state, whose order, uneven filling of the orbitals or slight distortion can give a site a gradient or an asymmetry that the structure's symmetry forbids. Where it makes a site's atoms differ, the largest is given. An NQR line leaves out the hyperfine field of that order, which would split it.", "The remaining notes are on the crystal's structure and ground state.", "In our tests on oxides, the gap in r²SCAN with a U missed measured ones by 0.5 eV on average, and was about as often too wide as too narrow.", "r²SCAN+U can choose the wrong magnetic order, or give one to a crystal that really has none."], "caution": "The crystal's structure or ground state is in some doubt; see the notes after the results.", "values": {"sites": {"Li": {"Vzz_1e21_V_per_m2": 0.048, "asymmetry": 0.71, "isotope": "7Li", "quadrupole_coupling_size_MHz": 0.047, "highest_NQR_line_MHz": 0.025}, "Ba": {"Vzz_1e21_V_per_m2": 19.3, "asymmetry": 0.09, "isotope": "137Ba", "quadrupole_coupling_size_MHz": 110, "highest_NQR_line_MHz": 55.1}, "Mn": {"Vzz_1e21_V_per_m2": -3.97, "asymmetry": 0.34, "Vzz_axis": "along b (towards a neighbouring O)", "isotope": "55Mn", "quadrupole_coupling_size_MHz": 31.7, "highest_NQR_line_MHz": 9.3}, "O1": {"Vzz_1e21_V_per_m2": 2.83, "asymmetry": 0.06, "isotope": "17O", "quadrupole_coupling_size_MHz": 1.75, "highest_NQR_line_MHz": 0.524}, "O2": {"Vzz_1e21_V_per_m2": -3.34, "asymmetry": 0.51, "isotope": "17O", "quadrupole_coupling_size_MHz": 2.07, "highest_NQR_line_MHz": 0.593}}}, "structure": {"cell": {"a": 5.469, "b": 10.305, "c": 5.435}, "sites": [["Li", "4c", 0, 0.0742, 0.25], ["Ba", "4c", 0, 0.7786, 0.25], ["Mn", "4c", 0, 0.4625, 0.25], ["O", "4c", 0, 0.262, 0.25], ["O", "8e", 0.2596, 0, 0]], "relaxed_in": "r²SCAN+U (U = 1.7 eV on Mn)", "starting_structure": "a calculated one from the Alexandria database"}, "ground_state": {"method": "r²SCAN+U", "program": "dft", "energy_above_hull_meV_per_atom": 18, "magnetic_order": "antiferromagnetic"}, "notes_on_the_results": {"notes": ["By Löwdin's projections, Mn's d orbitals hold 5.11 electrons, and dxy + dx²−y² − (dxz + dyz)/2 − dz² is −0.43, with z along the axis of Vzz. These counts move charge from anions to cations, so they compare only between sites with like neighbours, and to about 0.03 electron. A positive imbalance makes Vzz more positive, but uneven p orbitals, which aren't counted, often outweigh it.", "The remaining notes are on the crystal's structure and ground state.", "The electrons with a U may settle in several states, and this is the lowest that a search found in this cell."]}, "run_times": {"this_property": ["r²SCAN+U single point with electric field gradients (12 atoms, 256 k-points, spin-polarised): 88 s on 4 vCPUs (Intel Xeon).", "r²SCAN+U single point (12 atoms, 256 k-points, spin-polarised): 90 s on 4 vCPUs (Intel Xeon).", "Together these used 12 vCPU-minutes."]}}